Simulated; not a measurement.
{"formula": "CuMoSbO6", "space_group": "P4_2nm", "property": "band gap", "method": {"name": "HSE06, without phonons or spin–orbit coupling", "program": "dft", "known_error": "In our tests on 44 magnetic insulators of 3d metals, HSE06 missed the measured gap, mostly an edge of absorption, by 0.7 eV on average, and was usually too wide."}, "notes": ["The least direct gap is taken within one spin.", "HSE06's band edges were sought on its k-mesh, at points where the ground state's bands lie at or near their edges, and where its own levels pointed to a narrower gap. So a place that symmetry doesn't fix is usually taken from those bands, and is only rough.", "Spin–orbit coupling, which is left out, may change this gap.", "An atomic sphere holds only a third to three quarters of a 4d or 5d ion's spin.", "Coordinates of k are in the reciprocal axes of the conventional cell.", "The remaining notes are on the crystal's structure and ground state.", "r²SCAN binds monovalent Cu in oxides too weakly against divalent Cu and the metal, by about 0.1 eV for each Cu atom in our test against measurement. So it makes Cu₂O unstable against CuO and Cu, though the real one is stable.", "The gap in r²SCAN+U may be too narrow, but a U on Mo or W can also open a gap in a crystal that is really a metal.", "r²SCAN+U can choose the wrong magnetic order, or give one to a crystal that really has none."], "caution": "Some of these results are doubtful; see the notes after them.", "values": {"band_gap_eV": 2.19, "gap_type": "indirect", "valence_top_at": "A", "conduction_bottom_at": "near k = (0.5, 0.14, 0.5)", "least_direct_gap_eV": 2.23, "least_direct_gap_at": "near k = (0.5, 0.17, 0.5)", "band_gap_with_spin_orbit_eV": null, "sizes_of_the_largest_moments_within_atomic_spheres_μB": {"Cu": 0.77, "Mo": 0.51}}, "structure": {"cell": {"a": 4.576, "c": 9.474}, "sites": [["Cu", "2a", 0, 0, 0], ["Mo", "2a", 0, 0, 0.3344], ["Sb", "2a", 0, 0, 0.6651], ["O", "4c", 0.1948, 0.1948, 0.4983], ["O", "4c", 0.1998, 0.1998, 0.1727], ["O", "4c", 0.2066, 0.2066, 0.8227]], "relaxed_in": "r²SCAN+U (U = 2.7 eV on Mo)", "starting_structure": "a calculated one from the Alexandria database"}, "ground_state": {"method": "r²SCAN+U", "program": "dft", "energy_above_hull_meV_per_atom": 13, "band_gap_eV": 0.57, "band_gap_with_spin_orbit_eV": 0.56, "magnetic_order": "ferrimagnetic"}, "notes_on_the_results": {"notes": ["Both edges belong to the spin of the negative moments.", "HSE06 can hold up moments and open a false gap in a compound of a 4d or 5d metal that is really a metal, as many ruthenates and molybdates are.", "HSE06 with spin–orbit coupling isn't set up here for magnets. The change that the coupling makes in r²SCAN+U would leave a gap of 2.19 eV, but what it does to this partly filled shell there needn't hold in HSE06."]}, "run_times": {"this_property": ["HSE06 single point with band energies (18 atoms, 75 k-points, bands at 9 k-points, spin-polarised): 1.8 min on 16 vCPUs (AMD EPYC)."]}}